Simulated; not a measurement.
{"formula": "La6CSb2", "space_group": "Fm-3m", "property": "magnetic ground state among collinear orders", "method": {"name": "r²SCAN+rVV10", "program": "dft", "known_error": "On metals with no moment on V to Ni or in an f shell in our tests, it told rightly whether a magnet has a net moment or is an antiferromagnet in 4 of 7, gave moments to 7 of 18 that have no magnetic order, and made weak magnets' moments several times too large. Its competing phases and elements may have used any of our builds. Put on one zero, their energies agreed within 0.13 meV per atom in nine of ten, but about one magnetic run in fifty ended in another state."}, "notes": ["The moments are spins alone, and a site's is that within a sphere whose radius is about 0.4 of its atom's shortest bond.", "The values leave out spin–orbit coupling."], "caution": "Some of these results are doubtful; see the notes after them.", "values": {"magnetic_order": "antiferromagnetic", "kind_of_order_is_decided_in_this_method": false, "net_moment_μB_per_formula_unit": 0.0, "site_moments_μB": {"La": [0.09, -0.09], "Sb": [0.01, -0.01]}, "list_of_orders": [{"order": "the ground state's order (spins opposed in half of the La–La pairs at 3.55 Å and none at 3.60 Å)", "energy_meV_per_magnetic_atom": -3.1}, {"order": "parallel spins", "energy_meV_per_magnetic_atom": 0}, {"order": "spins opposed in 2/3 of the La–La pairs at 3.55 Å and none at 3.60 Å", "energy_meV_per_magnetic_atom": 1.2}]}, "structure": {"cell": {"a": 10.107}, "sites": [["La", "24e", 0.2486, 0, 0], ["C", "4a", 0, 0, 0], ["Sb", "8c", 0.25, 0.25, 0.25]], "relaxed_in": "r²SCAN+rVV10", "starting_structure": "a calculated one from the Alexandria database"}, "ground_state": {"method": "r²SCAN+rVV10", "program": "dft", "energy_above_hull_meV_per_atom": 92}, "notes_on_the_results": {"notes": ["By their coarse meshes of k-points, the list's energies can be several meV off.", "The magnetic order is undecided, since the lowest states are too close to rank with confidence. One of them has a net moment of 1.9 μB per formula unit, and the values are for another. Spins are opposed in half of the La–La pairs at 3.55 Å and in none at 3.59 Å. Each spin is spread over several atoms or lies between them. The spin density's absolute value adds up to 2.31 μB per formula unit, and the moments within atomic spheres, without their signs, to 0.59. The state that counts as parallel spins has a net moment of 1.89 μB per formula unit. DFT often gives a metal weak moments that the real one lacks, so this one's may not be real.", "This is the lowest state found from 12 collinear starts. The list's distances and energies, per La, are from rougher runs with fewer k-points, on the structure relaxed from parallel spins. With the two compared states relaxed and with the full k-points, this state lies 3.4 meV per La below parallel spins. Most of the moment lies outside the spheres of the atoms that count as magnetic, so these energies aren't couplings between those atoms' spins. The list leaves out the starts that lost their opposed spins, or that were compared only on other k-points.", "In its magnetic order, a distortion strains the crystal by up to 0.3% and shifts atoms by up to 0.05 Å, which is averaged out in the structure that is given."]}}